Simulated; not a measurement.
{"formula": "Ni4Pt7", "space_group": "P-1", "property": "plasma frequency and Fermi velocity", "method": {"name": "r²SCAN", "program": "Our DFT code and BoltzTraP2 26.3.1", "known_error": "In our tests on 28 metals, its plasma frequencies missed the measured ones by 13% in the median and were mostly too high, most of all in the magnets Fe and FeSn, at 1.7 and 2.6 times the measured."}, "notes": ["BoltzTraP2 interpolated the bands from 14822 irreducible k-points. The sums over the Fermi surface are at 300 K, without spin–orbit coupling. The plasma frequency is Drude's, unscreened. All electrons are taken to have one mean free path λ, which isn't calculated. Correlations that make electrons heavier are left out.", "These are the figures of the magnetic order that is given, and can change much with that order.", "The remaining notes are on the crystal's structure and ground state.", "r²SCAN can give a metal moments that are too large, or that the real one lacks, and can choose the wrong order."], "values": {"plasma_frequency_eV": 4.19, "rms_fermi_velocity_1e5_m_per_s": 3.37, "resistivity_times_mean_free_path_1e-16_ohm_m2": 11.6, "lowest_plasma_frequency_eV": 3.91, "highest_plasma_frequency_eV": 4.38, "resistivity_times_mean_free_path_along_best_axis_1e-16_ohm_m2": 10.7, "resistivity_times_mean_free_path_along_worst_axis_1e-16_ohm_m2": 13.2, "spin_polarisation_of_current_percent": 31}, "structure": {"cell": {"a": 4.627, "b": 4.706, "c": 7.163, "alpha": 95.98, "beta": 90.16, "gamma": 99.33}, "sites": [["Ni", "2i", 0.0936, 0.5437, 0.1839], ["Ni", "2i", 0.1842, 0.0929, 0.3641], ["Pt", "1a", 0, 0, 0], ["Pt", "2i", 0.2625, 0.6436, 0.5451], ["Pt", "2i", 0.3623, 0.1808, 0.7237], ["Pt", "2i", 0.4466, 0.7196, 0.9079]], "relaxed_in": "r²SCAN", "starting_structure": "a calculated one from the Alexandria database"}, "ground_state": {"method": "r²SCAN", "program": "our DFT code", "energy_above_hull_meV_per_atom": 41, "magnetic_order": "ferromagnetic"}, "repeats": [{"of": "a sum over the Fermi surface", "report": ["Fermi surface at 300 K, on the structure that our DFT code relaxed, by BoltzTraP2 on VASP's bands in r²SCAN without spin–orbit coupling.", "The plasma frequency is 4.31 eV at 7° from [111], 4.14 at 24° from [11−1] and 3.83 at 25° from [1−10], with a root mean square of 4.10. The root-mean-square velocity is 3.33 × 10⁵ m/s.", "With one mean free path for all electrons, the resistivity times that path is 11.0 × 10⁻¹⁶ Ω m² at 2° from [110], 11.6 at 19° from c and 13.5 at 23° from [1−10], with a harmonic mean of 11.9.", "The mean plasma frequency is 3.34 eV for the majority spin and 2.37 eV for the minority spin, which add in squares. In this sum the two have 0.19 and 0.61 states per eV and atom, with root-mean-square velocities of 5.59 and 2.21 × 10⁵ m/s. With one relaxation time, the current's spin polarisation is 33%, in favour of the majority spin.", "Each run chooses its own uniform k-mesh, which here has 10,304 points, so part of any difference from another run may be the mesh's.", "These figures aren't quite converged: between the two densest k-meshes that this tool runs, the lowest, the middle and the highest plasma frequency differ by 0.13, 0.18 and 0.12 eV, and their root mean square by 3%."], "run_times": {"this_calculation": ["BoltzTraP2, band interpolation and Boltzmann transport, 3 runs (11 atoms): from 14 s (20 bands, 242 irreducible k-points) to 26 s (21 bands, 1,891 irreducible k-points) on 4 vCPUs (Intel Xeon), summing to 57 s.", "BoltzTraP2, band interpolation and Boltzmann transport (11 atoms, 21 bands, 5,154 irreducible k-points): 89 s on 32 vCPUs (AMD EPYC)."]}}], "notes_on_the_results": {"notes": ["The plasma frequency is 4.38 eV at 13° from [111], 4.26 at 30° from [11−1] and 3.91 at 26° from [1−1−1], with a root mean square of 4.19.", "The resistivity times λ is 10.7 × 10⁻¹⁶ Ω m² at 17° from [110], 11.1 at 5° from [101] and 13.2 at 23° from [1−1−1], with a harmonic mean of 11.6.", "The mean plasma frequency is 3.39 eV for the majority spin and 2.45 eV for the minority spin, which add in squares. In these sums the two spins have 0.19 and 0.63 states per eV and atom, with root-mean-square velocities of 5.67 and 2.26 × 10⁵ m/s. With one relaxation time, the current's spin polarisation is 31%, in favour of the majority spin."]}, "run_times": {"this_property": ["Our DFT code, r²SCAN single point with band energies, 65 runs (11 atoms, 560 k-points, spin-polarised): from 62 s (bands at 320 k-points) to 1.7 min (bands at 380 k-points) on 16 vCPUs (AMD EPYC), summing to 85 min.", "BoltzTraP2, band interpolation and Boltzmann transport, 3 runs (11 atoms): from 15 s (20 bands, 242 irreducible k-points) to 32 s (21 bands, 1,891 irreducible k-points) on 4 vCPUs (AMD EPYC), summing to 67 s.", "BoltzTraP2, band interpolation and Boltzmann transport, 2 runs (11 atoms, 21 bands): 84 s (5,154 irreducible k-points) and 20 min (14,822 irreducible k-points) on 32 vCPUs.", "Together these used 34 vCPU-hours."]}}